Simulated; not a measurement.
{"formula": "LiNbO3", "space_group": "R3c", "property": "surface energy and band edges", "of": {"face": "(1 1 -2 0)", "termination": "half a plane of O, with half a plane of O at 0.65 Å and O at 1.00 Å beneath it as cut"}, "method": {"name": "r²SCAN on a slab, with HSE06 for the band edges that are marked so", "program": "dft", "known_error": "In our tests on ten faces, ionisation energies were on average 0.4 eV off in HSE06 and 0.8 in r²SCAN, and up to 1.1 and 1.7 too low (MgO), and seven faces' affinities 0.3 and 0.4 eV off on average, and up to 0.9 and 1.2; the surface energy is untested."}, "notes": ["The band edges are the crystal's own, and leave out the face's states in the gap.", "The cut isn't flat, but goes round some atoms.", "The cut breaks 19.4 Li–O (2.05 to 2.24 Å) and 9.7 Nb–O (2.14 Å) bonds per nm², for the two new faces together.", "The slab is bare and stoichiometric. A learned potential (PET-OMat) chose its cut and starting positions, from which r²SCAN relaxed it, with its middle held. A reconstruction may have been missed.", "The remaining notes are on the crystal's structure and ground state.", "In a wide-gap oxide of Ti, V, Nb, Ta, Mo or W, the gap in r²SCAN is typically 0 to 15% below the measured edge of absorption, by our tests."], "structure": {"cell": {"a": 5.138, "c": 13.885}, "sites": [["Li", "6a", 0, 0, 0], ["Nb", "6a", 0, 0, 0.218], ["O", "18b", 0.0448, 0.3436, 0.281]], "relaxed_in": "r²SCAN", "starting_structure": "a measured one from the Crystallography Open Database", "slab": {"atoms": 60, "thickness_A": 15.4, "surface_cell": {"a": 5.5, "b": 7.52, "gamma": 84.7}}}, "values": {"surface_energy_J_per_m2": 1.19, "ionisation_energy_eV": 8.46, "electron_affinity_eV": 4.46, "ionisation_energy_hse06_eV": 9.23, "electron_affinity_hse06_eV": 4.19, "gap_at_face_eV": 3.79, "filled_surface_states_above_valence_top_eV": 0.21, "tensile_surface_stress_averaged_over_directions_N_per_m": 1.6, "outer_atoms_move_out_from_slab_middle_A": {"O": -0.03}}, "measured": ["Measured on LiNbO3 (R3c): electron affinity 1.5 eV."], "ground_state": {"method": "r²SCAN", "program": "dft", "energy_above_hull_meV_per_atom": 0, "magnetic_order": "none"}, "run_times": {"this_property": ["The learned potential PET-OMat, first guess at the structure, which DFT may not use (10 atoms): 10 s on 4 vCPUs (AMD EPYC).", "The learned potential PET-OMat, screening and relaxations of candidate slabs, 4 runs (at most 128 atoms): from 1.8 min (1 face) to 9.2 min (13 faces) on 16 vCPUs, summing to 15 min.", "r²SCAN single point, 10 runs: from 26 s (40 atoms, 12 k-points, cell with vacuum) to 26 min (100 atoms, 66 k-points, cell with vacuum) on 16 vCPUs (AMD EPYC), summing to 39 min.", "r²SCAN single point, 5 runs: from 6 s (10 atoms, 112 k-points) to 28 s (40 atoms, 6 k-points, cell with vacuum) on 4 vCPUs (AMD EPYC), summing to 62 s.", "r²SCAN relaxation in a fixed cell, 4 runs (cell with vacuum): from 2.4 min (40 atoms, 9 k-points, 9 steps) to 15 min (100 atoms, 8 k-points, 9 steps) on 16 vCPUs (AMD EPYC), summing to 24 min.", "r²SCAN single point with band energies, 2 runs (12 k-points, cell with vacuum): 2.5 min (60 atoms, bands at 29 k-points) and 4.4 min (100 atoms, bands at 22 k-points) on 16 vCPUs (AMD EPYC).", "r²SCAN single point with band energies (10 atoms, 4×4×4 k-mesh, bands at 1 k-point): 3 s on 4 vCPUs (AMD EPYC).", "HSE06 single point with band energies (10 atoms, 4×4×4 k-mesh, bands at 5 k-points): 54 s on 16 vCPUs (Intel Xeon).", "HSE06 single point, 2 runs (6 k-points, cell with vacuum): 4.5 min (40 atoms) and 12 min (60 atoms) on 16 vCPUs (AMD EPYC).", "Together these used 28 vCPU-hours.", "These runs were for 4 cuts of its faces together."]}}